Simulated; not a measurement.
{"formula": "BaAu4In2", "space_group": "I4/mcm", "property": "Bader charges", "method": {"name": "r²SCAN, with Bader's analysis of the density", "program": "our DFT code", "known_error": "In our tests on over 100 crystals, our DFT code's and VASP's mean charges of an element differed by 0.01 e in the median, and by about 0.3 e at most, in perchlorates, where our DFT code's match a calculation with all the electrons."}, "notes": ["A Bader charge is not an oxidation state: in a salt it's usually smaller, and in an alloy it also counts how the atoms share the space.", "Our own script averages the atoms' charges, and gives any maximum of the density on a bond between two like atoms of a non-metal or metalloid to those atoms.", "Electrons between the atoms, as in an electride, count as an atom's unless the density has a maximum there.", "The values leave out spin–orbit coupling."], "values": {"mean_charges_e": {"Ba": 1.33, "Au": -0.65, "In": 0.64}, "mean_basin_volumes_Å3": {"Ba": 28.1, "Au": 23.9, "In": 20.3}}, "structure": {"cell": {"a": 8.817, "c": 8.456}, "sites": [["Ba", "4a", 0, 0, 0.25], ["Au", "16l", 0.149, 0.649, 0.1647], ["In", "8h", 0.3542, 0.8542, 0]], "relaxed_in": "r²SCAN", "starting_structure": "a calculated one from the Alexandria database"}, "ground_state": {"method": "r²SCAN", "program": "our DFT code", "energy_above_hull_meV_per_atom": 47, "magnetic_order": "none"}, "run_times": {"this_property": ["Our DFT code, r²SCAN single point with Bader charges (14 atoms, 256 k-points): 32 s on 4 vCPUs (AMD EPYC)."]}}